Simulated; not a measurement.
{"formula": "Li8GeO6", "space_group": "P6_3cm", "property": "Raman spectrum", "method": {"name": "harmonic modes at Γ, from force constants, Born charges and Raman tensors by perturbation theory in r²SCAN, with Placzek's formula for a powder's areas at 532 nm and 300 K, off resonance", "program": "The DFT code, with our own scripts for the modes, their symmetries and their areas", "known_error": "In our tests on 40 insulators, half of 110 measured Raman lines were met within 1.4%, and nine in ten within 7%; the line of largest area was the one that is measured strongest in 8 of 10 crystals (whose spectra we took from memory), and no efficiency was set against a measured one."}, "notes": ["Strongest means of largest area. Widths aren't calculated, and a narrow line may stand taller.", "Only a few kinds of bond are examined in naming a mode's motion, so it may also stretch others.", "The remaining notes are on the crystal's structure and ground state.", "The gap in r²SCAN is typically 20 to 30% too narrow, by our tests."], "caution": "The crystal's structure or ground state is in some doubt; see the notes after the results.", "values": {"lines_allowed_by_symmetry": 38, "strongest_line_cm-1": 766, "strongest_line_percent_of_area": 40, "strongest_line_efficiency_1e-9_per_cm_per_sr": 53, "total_efficiency_1e-9_per_cm_per_sr": 130, "lines": [{"frequency_cm-1": 120, "symmetry": "E2", "area_percent_of_strongest": 6, "kinetic_energy_and_motion": "Ge 53%, O 38%; shifts GeO₄ groups"}, {"frequency_cm-1": 159, "symmetry": "E2", "area_percent_of_strongest": "<1", "kinetic_energy_and_motion": "O 54%, Li 46%"}, {"frequency_cm-1": 191, "symmetry": "E1", "area_percent_of_strongest": "<1", "kinetic_energy_and_motion": "O 52%, Li 30%, Ge 18%"}, {"frequency_cm-1": 218, "symmetry": "A1", "area_percent_of_strongest": 4, "kinetic_energy_and_motion": "Li 59%, Ge 30%"}, {"frequency_cm-1": 228, "symmetry": "E2", "area_percent_of_strongest": 9, "kinetic_energy_and_motion": "Li 62%, O 37%"}, {"frequency_cm-1": 248, "symmetry": "E1", "area_percent_of_strongest": 11, "kinetic_energy_and_motion": "Li 64%, O 34%"}, {"frequency_cm-1": 283, "symmetry": "E1", "area_percent_of_strongest": "<1", "kinetic_energy_and_motion": "O 62%, Li 21%, Ge 17%"}, {"frequency_cm-1": 284, "symmetry": "E2", "area_percent_of_strongest": 2, "kinetic_energy_and_motion": "O 57%, Li 35%"}, {"frequency_cm-1": 314, "symmetry": "A1", "area_percent_of_strongest": 8, "kinetic_energy_and_motion": "Li 45%, O 45%"}, {"frequency_cm-1": 333, "symmetry": "E1", "area_percent_of_strongest": 2, "kinetic_energy_and_motion": "Li 51%, O 46%"}, {"frequency_cm-1": 340, "symmetry": "E2", "area_percent_of_strongest": 2, "kinetic_energy_and_motion": "O 60%, Li 37%; bends GeO₄ groups"}, {"frequency_cm-1": 379, "symmetry": "E2", "area_percent_of_strongest": "<1", "kinetic_energy_and_motion": "Li 48%, O 40%"}, {"frequency_cm-1": 389, "symmetry": "E1", "area_percent_of_strongest": 1, "kinetic_energy_and_motion": "Li 56%, O 43%"}, {"frequency_cm-1": 400, "symmetry": "E1", "area_percent_of_strongest": "<1", "kinetic_energy_and_motion": "Li 59%, O 41%"}, {"frequency_cm-1": 410, "symmetry": "A1", "area_percent_of_strongest": 10, "kinetic_energy_and_motion": "Li 78%"}, {"frequency_cm-1": 412, "symmetry": "E2", "area_percent_of_strongest": 4, "kinetic_energy_and_motion": "Li 77%, O 20%"}, {"frequency_cm-1": 419, "symmetry": "E1", "area_percent_of_strongest": 2, "kinetic_energy_and_motion": "Li 88%"}, {"frequency_cm-1": 431, "symmetry": "E2", "area_percent_of_strongest": 2, "kinetic_energy_and_motion": "O 51%, Li 49%"}, {"frequency_cm-1": 443, "symmetry": "E2", "area_percent_of_strongest": 4, "kinetic_energy_and_motion": "Li 52%, O 47%"}, {"frequency_cm-1": 449, "symmetry": "A1", "area_percent_of_strongest": 3, "kinetic_energy_and_motion": "O 71%, Li 27%"}, {"frequency_cm-1": 461, "symmetry": "E1", "area_percent_of_strongest": 5, "kinetic_energy_and_motion": "O 63%, Li 34%"}, {"frequency_cm-1": 465, "symmetry": "A1", "area_percent_of_strongest": 2, "kinetic_energy_and_motion": "Li 84%"}, {"frequency_cm-1": 465, "symmetry": "E1", "area_percent_of_strongest": 1, "kinetic_energy_and_motion": "O 65%, Li 34%"}, {"frequency_cm-1": 477, "symmetry": "E2", "area_percent_of_strongest": "<1", "kinetic_energy_and_motion": "O 58%, Li 42%"}, {"frequency_cm-1": 484, "symmetry": "E1", "area_percent_of_strongest": "<1", "kinetic_energy_and_motion": "Li 64%, O 35%"}, {"frequency_cm-1": 489, "symmetry": "E2", "area_percent_of_strongest": 2, "kinetic_energy_and_motion": "Li 78%, O 22%"}, {"frequency_cm-1": 501, "symmetry": "E2", "area_percent_of_strongest": 1, "kinetic_energy_and_motion": "Li 77%, O 23%"}, {"frequency_cm-1": 517, "symmetry": "E1", "area_percent_of_strongest": 1, "kinetic_energy_and_motion": "Li 81%, O 15%"}, {"frequency_cm-1": 555, "symmetry": "A1", "area_percent_of_strongest": 1, "kinetic_energy_and_motion": "Li 78%, O 21%"}, {"frequency_cm-1": 559, "symmetry": "E2", "area_percent_of_strongest": "<1", "kinetic_energy_and_motion": "Li 93%"}, {"frequency_cm-1": 572, "symmetry": "E1", "area_percent_of_strongest": "<1", "kinetic_energy_and_motion": "Li 97%"}, {"frequency_cm-1": 621, "symmetry": "E1", "area_percent_of_strongest": 2, "kinetic_energy_and_motion": "Li 95%"}, {"frequency_cm-1": 636, "symmetry": "E2", "area_percent_of_strongest": "<1", "kinetic_energy_and_motion": "Li 94%"}, {"frequency_cm-1": 642, "symmetry": "A1", "area_percent_of_strongest": 5, "kinetic_energy_and_motion": "Li 73%, O 26%"}, {"frequency_cm-1": 680, "symmetry": "A1", "area_percent_of_strongest": 22, "kinetic_energy_and_motion": "O 62%, Li 26%; stretches Ge–O antisymmetrically"}, {"frequency_cm-1": 745, "symmetry": "E2", "area_percent_of_strongest": 20, "kinetic_energy_and_motion": "O 81%, Ge 18%; stretches Ge–O antisymmetrically"}, {"frequency_cm-1": 746, "symmetry": "E1", "area_percent_of_strongest": 8, "kinetic_energy_and_motion": "O 80%, Ge 18%; stretches Ge–O antisymmetrically"}, {"frequency_cm-1": 766, "symmetry": "A1", "area_percent_of_strongest": 100, "kinetic_energy_and_motion": "O 93%; stretches Ge–O symmetrically"}], "optical_modes_by_where_symmetry_allows_them": {"Raman": "15E2", "Raman and infrared": "9A1 + 14E1", "neither Raman nor infrared": "5A2 + 5B1 + 10B2"}, "mean_electronic_permittivity": 2.76}, "structure": {"cell": {"a": 5.473, "c": 10.673}, "sites": [["Li", "4b", "1/3", "2/3", 0], ["Li", "6c", 0.3125, 0, 0.1399], ["Li", "6c", 0.3969, 0, 0.7793], ["Ge", "2a", 0, 0, 0.4108], ["O", "2a", 0, 0, 0.2427], ["O", "4b", "1/3", "2/3", 0.1911], ["O", "6c", 0.3065, 0, 0.9578]], "relaxed_in": "r²SCAN", "starting_structure": "a measured one from the Crystallography Open Database"}, "ground_state": {"method": "r²SCAN", "program": "dft", "energy_above_hull_meV_per_atom": 4, "magnetic_order": "none"}, "notes_on_the_results": {"notes": ["In the vibration at 766 cm⁻¹, with the largest move of an atom taken as 0.1 Å, the first-order changes of length include +0.03 to +0.10 Å for Ge–O (1.75 to 1.79 Å long, and changing most at 1.75) and −0.06 to +0.02 Å for Li–O (1.92 to 2.21 Å long, and changing most at 1.95).", "For the three strongest lines, the sites with at least 15% of the kinetic energy are: O3 (88%) in the A1 line at 766 cm⁻¹; O1 (57%) and Li3 (16%) in the A1 line at 680 cm⁻¹; O3 (81%) and Ge (18%) in the E2 line at 745 cm⁻¹. An element's sites are numbered in the structure's order.", "Polar modes are given at their transverse frequencies, with only the Raman area that is scattered within about 15 cm⁻¹ of those. Their longitudinal and oblique waves scatter at other frequencies, up to 820 cm⁻¹, and are left out of the lines, the total and the shares.", "A separate calculation of its harmonic spectrum, by frozen waves, found no imaginary mode at its own wavevectors.", "The remaining notes are on the crystal's structure and ground state.", "Learned potentials relaxed some other structures of this formula and put them higher, and DFT didn't calculate them, so one may still be lower."]}, "run_times": {"this_property": ["r²SCAN DFPT Γ-point phonons, permittivity and Born charges with their ground state (30 atoms, 75 k-points, further k-points of its own for the field's response): 2.3 min on 4 vCPUs (Intel Xeon 6975P-C).", "r²SCAN DFPT Raman tensors and χ⁽²⁾ with their ground state (30 atoms, 18 k-points, 32-point k-mesh for the density and further k-points of its own for the field's response): 44 s on 16 vCPUs (AMD EPYC).", "Together these used 21 vCPU-minutes."]}}